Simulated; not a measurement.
{"formula": "ZnF2·2H2O", "space_group": "C2/m", "property": "effective masses", "method": {"name": "r²SCAN+rVV10 without spin–orbit coupling or phonons, as the bare bands' conductivity masses, averaged over each edge's carriers at 300 K", "program": "The DFT code and BoltzTraP2 26.3.1", "known_error": "In our tests against HSE06 with spin–orbit coupling, r²SCAN's mean masses were 8% off for the electrons of 12 semiconductors and 13% off for the holes of nine, which were mostly too light."}, "notes": ["A carrier's mass is the harmonic mean over directions.", "The distance to the next band is the least at one k-point, among the states within 0.1 eV of the edge.", "Coordinates of k are in the reciprocal axes of the conventional cell.", "The remaining notes are on the crystal's structure and ground state.", "The gap in r²SCAN+rVV10 is typically 20 to 30% too narrow, by our tests."], "caution": "Some of these results are doubtful; see the notes after them.", "values": {"electron_mass_mₑ": 0.48, "electron_masses_by_direction_mₑ": {"along b": 0.44, "at 28° from [101]": 0.48, "at 10° from [10−1]": 0.52}, "electron_density_of_states_mass_mₑ": 0.47, "effective_density_of_conduction_states_at_300_K_per_cm3": 8.2e+18, "conduction_bottom_at": "Γ", "distance_to_the_next_conduction_band_eV": 4.18, "hole_mass_mₑ": 2.7, "hole_masses_by_direction_mₑ": {"at 26° from [101]": 1.7, "along b": 2.4, "at 12° from [10−1]": 7.3}, "hole_density_of_states_mass_mₑ": 7.7, "effective_density_of_valence_states_at_300_K_per_cm3": 5.3e+20, "valence_top_at": "zone-boundary point k = (1, 0, −0.5)", "distance_to_the_next_valence_band_eV": 0.08}, "structure": {"cell": {"a": 6.279, "b": 7.591, "c": 3.101, "beta": 101.32}, "sites": [["Zn", "2a", 0, 0, 0], ["O", "4g", 0, 0.264, 0], ["H", "8j", 0.1049, 0.3394, 0.1903], ["F", "4i", 0.2235, 0, 0.5758]], "relaxed_in": "r²SCAN+rVV10", "starting_structure": "a calculated one, made by putting other elements into a structure from the Materials Project or the Crystallography Open Database and relaxing it with the learned potential PET-OMat"}, "ground_state": {"method": "r²SCAN+rVV10", "program": "dft", "energy_above_hull_meV_per_atom": 2, "magnetic_order": "none"}, "notes_on_the_results": {"notes": ["HSE06 puts the valence top at zone-boundary point k = (0, 1, 0), so the holes' masses may differ from these."]}, "run_times": {"this_property": ["r²SCAN+rVV10 single point with band energies, 5 runs (9 atoms, 135 k-points): from 3 s (bands at 264 k-points) to 6 s (bands at 292 k-points) on 16 vCPUs, summing to 21 s.", "BoltzTraP2, band interpolation and Boltzmann transport (9 atoms, 4 bands, 753 irreducible k-points): 16 s on 4 vCPUs (Intel Xeon).", "Together these used 6.7 vCPU-minutes."]}}